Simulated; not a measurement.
{"formula": "PtZnAl", "space_group": "Cmcm", "property": "optical response and colour of a metal", "method": {"name": "r²SCAN", "program": "dft", "known_error": "In our tests on 21 metals, its reflectance near 633 nm missed the measured one by 4 percentage points in the median, but by 19 to 28 in copper, TiN and AuAl₂, and in an earlier test by 38 in VN."}, "notes": ["The spectrum is that of independent particles, without local fields or spin–orbit coupling. The free electrons' damping isn't calculated, but taken as 0.1 eV. The transitions between bands are smeared by 0.1 eV, and their lifetimes, which would smooth peaks and dips, are left out.", "A reflectance is a flat surface's at normal incidence, and the colour is that of its mirror reflection in daylight. They and ε are means over polarisations. The film is free-standing and has that mean ε, and the sunlight is AM1.5G. The sphere is far smaller than the wavelength, and a value for a range is a mean over photon energy. The dip is the lowest clear local minimum from 390 to 750 nm, and its place is only rough.", "The lowest plasmon is taken as the first energy at which ε₁ rises through zero with an ε₂ under 2, or under 5 if that zero is sharp. The strongest peak of energy loss can lie far higher. Over 8 eV ε₁ often grazes zero, so the plasmon can be many eV wide, and another zero could have counted. Its energy hasn't been tested against measurement."], "values": {"unscreened_plasma_energy_of_free_electrons_eV": 7.23, "least_unscreened_plasma_energy_over_polarisations_eV": 6.5, "polarisation_of_plasmon_and_onset": "along a", "lowest_plasmon_eV": 18.77, "interband_onset_eV": null, "reflectance_percent": {"450 nm": 46, "550 nm": 42, "633 nm": 56, "650 nm": 61}, "permittivity_at_633_nm": {"ε1": -3.3, "ε2": 5.9}, "dip_in_reflectance": {"wavelength_nm": 570, "reflectance_percent": 41}, "interband_ε2": {"0.5 eV": 54, "0.75 eV": 30, "1 eV": 17, "1.25 eV": 12, "1.5 eV": 7.5, "2 eV": 5.6, "3 eV": 13, "5 eV": 7.3}, "plasmonic_quality_−ε1/ε2_at_633_nm": 0.55, "colour_CIELAB": {"L*": 73, "a*": 6, "b*": -2, "C*": 6}, "sunlight_absorbed_by_an_opaque_piece_percent": 32, "daylight_through_a_10_nm_film_percent": 41, "width_of_hyperbolic_range_eV": 0.0, "absorption_of_a_small_sphere_in_water_um2_per_um3": {"400 to 700 nm": 21, "700 to 1350 nm": 4.3}, "mean_interband_ε2_from_800_to_2500_nm": 22}, "structure": {"cell": {"a": 4.167, "b": 8.452, "c": 5.072}, "sites": [["Pt", "4c", 0, 0.3893, 0.25], ["Zn", "4a", 0, 0, 0], ["Al", "4c", 0, 0.7027, 0.25]], "relaxed_in": "r²SCAN", "starting_structure": "a calculated one from the Alexandria database"}, "ground_state": {"method": "r²SCAN", "program": "dft", "energy_above_hull_meV_per_atom": 111, "magnetic_order": "none"}, "notes_on_the_results": {"notes": ["The free electrons' plasma energy is 7.23 eV (7.9 along a, 6.5 along b and 7.2 along c). The plasmon is given for light polarised along a, where the crystal conducts best. That polarisation's ε₁ first rises through zero at 2.70 eV, but with an ε₂ of 9.1 that is too damped to count as a plasmon. The lowest zero that is sharp, or has little loss, is the plasmon at 18.77 eV.", "Up to 8 eV, the mean ε₂ of the transitions between bands has a local peak of 14 at 2.6 eV. For light polarised along a, the ε₂ of the transitions between bands is already over 1 at 0.3 eV, the lowest energy that is looked at, so no onset is given. A clear window, in which it stays under 1 just above the plasmon, is looked for only where the plasmon lies under 5 eV.", "At 633 nm, by axis, ε is −8.7 + 4.4i along a, 3.3 + 8.6i along b and −4.4 + 4.7i along c. Depending on the polarisation, it reflects 76% along a, 34% along b and 58% along c, a contrast of 42 points.", "Between 0.5 and 5 eV, a small sphere of it in water absorbs with its most prominent peak at 2.03 eV, where its cross-section for each volume is 28 μm² per μm³ and ε is −2.2 + 5.1i for the polarisation that absorbs most. By 5 eV that cross-section has risen further, to 69. The sphere's plasmon needs ε₁ near −3.5 and a small ε₂.", "From 1.86 eV to 3.57 eV, ε₁ is negative for one polarisation and positive for another, and that is the widest of several such stretches. But to count as hyperbolic it has to be larger in size than ε₂ in both, and no such range is 0.05 eV wide. Within that stretch it comes nearest at 2.08 eV, where ε is −5.1 + 5.2i along a, 6.8 + 11i along b and −0.73 + 5.7i along c."]}, "run_times": {"this_property": ["r²SCAN single point with independent-particle optics (6 atoms, 672 k-points, 336-point k-mesh for the optics, 72 bands, k·p interpolation between the k-points): 93 s on 4 vCPUs (Intel Xeon)."]}}